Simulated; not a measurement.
{"formula": "Ag2PbPuBr8", "space_group": "P-1", "property": "refractive index and optical absorption", "method": {"name": "r²SCAN+rVV10 by independent particles, moved to HSE06's gap, without excitons, local fields, phonons or spin–orbit coupling", "program": "dft", "known_error": "We have no test on magnets, and in our tests on 54 other crystals with direct gaps over 1.2 eV, it missed the refractive index measured below the gap by 3% on average."}, "notes": ["Spin–orbit coupling, which is left out, splits a partly filled f shell, and may change the gap and this spectrum markedly.", "The onsets share the error of HSE06's gap. We have no test on such magnets, and in our tests on four magnetic dioxides of actinides HSE06 missed the measured gap by 0.3 eV on average.", "Coordinates of k are in the reciprocal axes of the conventional cell.", "The remaining notes are on the crystal's structure and ground state.", "A partly filled 5f shell has several states in r²SCAN, and a calculation can end in one that is up to 0.1 eV per atom above the lowest, with another gap and another ranking of the magnetic orders.", "r²SCAN puts the filled 5f levels of plutonium too high and the empty ones too low, so the real gap may be much wider than r²SCAN's, as it was by 1.5 to 2 eV in our tests of three dioxides.", "The ground state's two gaps alone don't show whether spin–orbit coupling has inverted the bands.", "r²SCAN+rVV10 can choose the wrong magnetic order, or give one to a crystal that really has none."], "caution": "Some of these results are doubtful; see the notes after them.", "values": {"refractive_index_at_long_wavelengths": 2.31, "electronic_permittivity": 5.35, "refractive_index_at_589_nm": 2.15, "refractive_index_at_589_nm_by_polarisation": {"at 26° from a": 2.08, "at 45° from b": 2.1, "at 23° from c": 2.27}, "birefringence_at_long_wavelengths": 0.378, "birefringence_at_589_nm": 0.19, "abbe_number": null, "onset_of_direct_absorption_at_1_per_μm_eV": 0.95, "onset_above_band_gap_eV": 0.04, "onset_of_direct_absorption_at_10_per_μm_eV": 4.09, "direct_absorption_at_589_nm_per_μm": 4.0, "efficiency_of_an_ideal_solar_cell_0.5_μm_thick_by_direct_absorption_percent": 28.9}, "structure": {"cell": {"a": 6.735, "b": 6.802, "c": 8.826, "alpha": 70.78, "beta": 90.61, "gamma": 79.14}, "sites": [["Ag", "2i", 0.5185, 0.2833, 0.1973], ["Pb", "1a", 0, 0, 0], ["Pu", "1b", 0, 0, 0.5], ["Br", "2i", 0.0884, 0.2728, 0.2013], ["Br", "2i", 0.13, 0.2323, 0.6723], ["Br", "2i", 0.3782, 0.7595, 0.509], ["Br", "2i", 0.4184, 0.7363, 0.087]], "relaxed_in": "r²SCAN+rVV10", "starting_structure": "a calculated one from the Alexandria database"}, "ground_state": {"method": "r²SCAN+rVV10", "program": "dft", "energy_above_hull_meV_per_atom": 33, "magnetic_order": "ferromagnetic", "kind_of_order_is_decided_in_this_method": false}, "notes_on_the_results": {"notes": ["Every transition is moved up by 0.73 eV, which makes the least direct gap 0.95 eV, as in HSE06. The band gap in HSE06 is 0.92 eV, and without phonons nothing is absorbed between the two.", "The transition across r²SCAN+rVV10's least direct gap, at a point near k = (−0.24, 0.2, 0.58), is forbidden or nearly so: its Kane energy 2|p|²/m is under 0.01 eV. No transition at that point up to 3.0 eV higher has a mean Kane energy of 1 eV.", "Some polarisation reaches 1 per μm at 0.95 eV, and at 1.29 eV all of them do, a spread of 0.34 eV. The first polarisation lies at 36° from a and the last at 28° from b, 88° apart.", "Up to 8 eV, the mean ε₂, smoothed by 0.1 eV, has peaks of 2.0 at 1.4 eV and 5.0 at 6.0 eV.", "Light of 589 nm lies above the direct gap, so the index there is the real part of a complex one, which we haven't tested and which can change fast with the wavelength. The mean index rises by 0.0346 from 656 to 486 nm, for an Abbe number of 33.3, which doesn't count, since the crystal absorbs at or near those wavelengths.", "Sunlight (AM1.5G) offers 52.1 mA/cm² above the band gap of 0.92 eV, of which a film 500 nm thick on a mirror, with no reflection at its front, absorbs 50.0. With only the radiative loss of a perfect absorber with that gap, a film's efficiency would be 28.9%. That is as uncertain as the absorption near the edge.", "The shift exceeds the gap that it corrects, so the strength of the absorption near the edge is uncertain. Where that absorption is strong, the index is uncertain too, even at long wavelengths. In a magnet one shift for all transitions is crude, and those within an ion's own shell, which colour many such crystals, are missing. With Pb and Pu, spin–orbit coupling could lower the edge by anything from almost nothing to about 1.2 eV, and no value from this spectrum is corrected for that. If p, d or f levels of Pb and Pu form a band edge, spin–orbit coupling mixes them, which can brighten a weak or forbidden transition, though not one that parity forbids, and can shrink the spread between polarisations. r²SCAN+rVV10 misplaces the f levels of Pu, so the transitions from or to them are unreliable.", "The remaining notes are on the crystal's structure and ground state.", "The crystal's relaxation moved far from the starting structure.", "The ground state's moments on plutonium are the spins alone, without the orbital moments that spin–orbit coupling brings. The real moments on plutonium, and their order, may be quite different, or they may vanish.", "The magnetic order is undecided, since the lowest states are too close to rank with confidence."]}, "run_times": {"this_property": ["HSE06 single point with band energies, 3 runs (12 atoms, 18 k-points, bands at 7 k-points, spin-polarised): 10 to 18 min each on 16 vCPUs (Intel Xeon), summing to 41 min.", "PBEsol+U single point, 2 runs (12 atoms, 12 k-points, spin-polarised): 30 to 74 s each on 4 vCPUs (Intel Xeon).", "PBEsol+U single point (12 atoms, 12 k-points, spin-polarised): 40 s on 16 vCPUs (Intel Xeon).", "PBEsol+U search for the lowest filling of the orbitals (12 atoms, 12 k-points, spin-polarised, light settings): 1.8 min on 4 vCPUs (Intel Xeon).", "r²SCAN+rVV10 single point with independent-particle optics, 2 runs (12 atoms, 120 k-points, spin-polarised): 2.8 min (1 k-point for the optics, 29 empty bands) and 18 min (78 empty bands, k·p interpolation between the k-points) on 16 vCPUs (Intel Xeon).", "Together these used 17 vCPU-hours."]}}